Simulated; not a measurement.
{"formula": "FeTa2Se4", "space_group": "C2/m", "property": "magnetic moments under pressure", "method": {"name": "r²SCAN, from cells of slightly less and more volume with the shape and atoms relaxed, at 0 K", "program": "dft", "known_error": "In our tests of r²SCAN on three strongly magnetic metals, the net moment's fall with pressure was within 12% of the measured one in two of them, but three times too small in YFe₂, and in 29 crystals whose d ln m/d ln V was 1 or more, another meta-GGA found no magnetic order in half, and typically differed by a factor of two in the rest."}, "notes": ["The values leave out spin–orbit coupling.", "The remaining notes are on the crystal's structure and ground state.", "Without a U, r²SCAN can turn an insulating sulfide or selenide with moments into a metal, as r²SCAN did GaV₄S₈ in our tests, though most such metals had no gap in HSE06 either.", "r²SCAN can give a metal moments that are too large, or that the real one lacks, and can choose the wrong order.", "r²SCAN puts the magnetic metals Cr, Fe and Co too low in energy beside many of their compounds, so this crystal's energy above the hull may be too high."], "structure": {"cell": {"a": 13.949, "b": 3.468, "c": 6.311, "beta": 115.84}, "sites": [["Fe", "2a", 0, 0, 0], ["Ta", "4i", 0.2541, 0, 0.3159], ["Se", "4i", 0.1024, 0, 0.4443], ["Se", "4i", 0.3607, 0, 0.0242]], "relaxed_in": "r²SCAN", "starting_structure": "a guess, made by putting other elements into a known structure and scaling its cell"}, "values": {"log_moment_slope_with_log_volume": 0.28, "hydrostatic_bulk_modulus_GPa": 83.8}, "ground_state": {"method": "r²SCAN", "program": "dft", "energy_above_hull_meV_per_atom": 81, "magnetic_order": "antiferromagnetic"}, "notes_on_the_results": {"notes": ["With 2% less and more volume (steps of 0.02 in ln V), and the shape and atoms relaxed, in the same magnetic order, the pressure changes by +1.77 and −1.58 GPa, which is a bulk modulus of 83.8 GPa. Each 1% of volume changes a by 0.46%, b by 0.29% and c by 0.28%, and the angles too.", "The integral of the spin density's size, which is 0.54 μB per atom, changes by −0.60% when squeezed and by +0.52% when stretched, so d ln m/d ln V is 0.28."]}, "run_times": {"this_property": ["r²SCAN relaxation in a fixed cell, 11 runs (14 atoms, 7×7×7 k-mesh, spin-polarised): from 79 s (2 steps) to 4.0 min (5 steps) on 16 vCPUs, summing to 29 min."]}}